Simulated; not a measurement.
{"series": "Added F atoms in amorphous In–Ga–Zn oxides with Ga:Zn = 2:1", "what_changes": "In's share of the cations, and the rate of cooling where the members' names differ in it", "about": "These values are gathered from the members' own records, and the series may have further members that aren't given here. A pair of members is compared in the methods that have both. The methods disagree on it if two put it in opposite orders, each by more than any stated margin, and it's otherwise too close to tell if one is within that margin. Signs are counted likewise. A percentage is null where the mean size is within the margin. Agreement between methods doesn't show that they're right.", "quantities": [{"quantity": "the mean over sites of the barrier of the lowest hop found at charge −1 (F moves to another place), in eV", "methods_and_checks": ["Plane-wave PAW DFT in our DFT code, in periodic amorphous cells of about 72 metal atoms that a learned potential quenched and r²SCAN relaxed. r²SCAN found the structures, and the hybrids are single points there. DD-PBE0 has 1/ε∞ of exact exchange, and HISS is a double range-separated hybrid. Each site is an O that was chosen at random, apart from its cell's others. \"HSE06, relaxed\" is no single point, but has each structure converged again in HSE06. At each charge DFT relaxed starting structures about the site. Where a first round of those gave a form of the wanted sort, with an even number of electrons, a learned potential proposed more. The lowest form of that sort was taken, which needn't be the lowest in the cell. Where hops were searched, it then settled, step by step, into any lower minimum that it reaches with its charge kept, either over less than 0.2 eV or, if that minimum is no hop away, by a way no higher than its lowest hop. The film wasn't annealed about it. Only the ion F⁻ was searched, between the film's atoms or in the place of an O that it pushes out. The first starts lay within about 3.5 Å of the chosen O, and were followed wherever they relaxed to. A hop moves the defect by over 1.5 Å, or changes which anions are bonded to each other. It keeps its charge all the way, and in r²SCAN has a barrier back of at least 0.15 eV. Ways on which the charge leaves for a band weren't aimed at, and don't count. A move of under 2.5 Å counts only if the ion both loses a metal and gains one. Changing places with an O was hardly searched. A hop may only cross the void that it's in, and leaving that can take several times as much, so the lowest doesn't show how mobile it is. A hop's barrier is r²SCAN's highest saddle over the start, with no zero-point energy or correction for images. Where it has several, those within 0.1 eV of that one were tested too, and some lower ones, as where its prefactor is large. Its rate adds the waiting time over any of them that lengthens the wait by a quarter or more in some method. An untested one may still be the slowest. A rate is along that one way, and counts no time in any minimum but the start. A hop's end may fall further. A single hop may be undone, so these aren't the activation energies of diffusion. A hop is a site's lowest of its sort in r²SCAN, even where the defect would sooner ionise. A site has no value where none of that sort was converged, and may have none where its search suggests a lower one, so those that have one needn't be typical. Nor has it one in a method in which the hop is shallow, with a filled level at its start or a counted saddle over the conduction edge or within 0.3 eV of it. Of a site's hops that end with the same sort of bonds among anions, only the lowest counts, and none does where a lower way was left unjoined. Two sites that lead to one form and hop count once. The methods share their sites, so they can agree on a difference that is only the sites' scatter. At 14 sites of seven such defects in two compositions, r²SCAN's search was repeated with about twice the starts and paths. Two, of F and Cl in an O's place, found lower starts and hadn't ended. Of the others' 14 lowest barriers, eight stayed within 0.05 eV, and six fell, by 3 to 23%, so a lower hop is often missed. Converged again in cells four times as large, in r²SCAN at the lower cutoff, 13 barriers moved by 0.06 eV (root mean square; 4% of their mean), and one of them by about 20%. Another, which moves 26 atoms, didn't converge there. At the same structures, 94 r²SCAN barriers, none of them O₂'s, differed in VASP by 0.05 eV (root mean square; 4% of their mean), and the oxide ion's by 9%. Against the RPA at the same structures, 131 barriers of F, Cl, N₂ and the oxide ion differed by 8% in r²SCAN, 4% in HSE06, 5% in DD-PBE0 and 14% in HISS (root mean squares, over their mean of 1.3 eV). These defects' prefactors weren't tested, and nor was the harmonic approximation. We know of no measured barrier or rate that is surely this defect's, so these values are unchecked."], "members": [{"member": "In:Ga:Zn = 0:2:1, cooled at 10 K/ps", "note": "Over 16 of 16 sites, with a standard error of about 0.09.", "r²SCAN": 0.7, "HSE06": 0.72, "DD-PBE0": 0.73, "HISS": 0.76, "HSE06, relaxed": 0.72}, {"member": "In:Ga:Zn = 1:2:1, cooled at 10 K/ps", "note": "Over 16 of 16 sites, with a standard error of about 0.09.", "r²SCAN": 0.92, "HSE06": 0.93, "DD-PBE0": 0.94, "HISS": 0.99, "HSE06, relaxed": 0.92}, {"member": "In:Ga:Zn = 2:2:1, cooled at 10 K/ps", "note": "Over 14 of 16 sites, with a standard error of about 0.13.", "r²SCAN": 0.8, "HSE06": 0.81, "DD-PBE0": 0.82, "HISS": 0.89, "HSE06, relaxed": 0.82}, {"member": "In:Ga:Zn = 3:2:1, cooled at 10 K/ps", "note": "Over 14 of 16 sites, with a standard error of about 0.09.", "r²SCAN": 0.94, "HSE06": 0.98, "DD-PBE0": 0.98, "HISS": 1.04, "HSE06, relaxed": 0.97}], "agreement": {"margin": 0.18, "all methods": {"on_each_member's_sign": {"agree": 4, "disagree": 0}, "on_each_pair's_order": {"agree": 2, "disagree": 0, "too_close_to_tell": 4}}, "HSE06 against r²SCAN": {"on_each_member's_sign": {"agree": 4, "disagree": 0}, "on_each_pair's_order": {"agree": 2, "disagree": 0, "too_close_to_tell": 4}, "mean_difference": 0.02, "mean_absolute_difference_as_percent_of_the_mean_size": 2.4, "mean_absolute_difference_in_changes_between_members_as_percent_of_their_mean_size": null}, "DD-PBE0 against r²SCAN": {"on_each_member's_sign": {"agree": 4, "disagree": 0}, "on_each_pair's_order": {"agree": 2, "disagree": 0, "too_close_to_tell": 4}, "mean_difference": 0.0275, "mean_absolute_difference_as_percent_of_the_mean_size": 3.3, "mean_absolute_difference_in_changes_between_members_as_percent_of_their_mean_size": null}, "HISS against r²SCAN": {"on_each_member's_sign": {"agree": 4, "disagree": 0}, "on_each_pair's_order": {"agree": 2, "disagree": 0, "too_close_to_tell": 4}, "mean_difference": 0.08, "mean_absolute_difference_as_percent_of_the_mean_size": 9.5, "mean_absolute_difference_in_changes_between_members_as_percent_of_their_mean_size": null}, "HSE06, relaxed against r²SCAN": {"on_each_member's_sign": {"agree": 4, "disagree": 0}, "on_each_pair's_order": {"agree": 2, "disagree": 0, "too_close_to_tell": 4}, "mean_difference": 0.0175, "mean_absolute_difference_as_percent_of_the_mean_size": 2.1, "mean_absolute_difference_in_changes_between_members_as_percent_of_their_mean_size": null}}}, {"quantity": "the mean over sites of log10 of the rate per second of the lowest hop found at charge −1 (F moves to another place), at 400 °C", "methods_and_checks": ["Plane-wave PAW DFT in our DFT code, in periodic amorphous cells of about 72 metal atoms that a learned potential quenched and r²SCAN relaxed. r²SCAN found the structures, and the hybrids are single points there. DD-PBE0 has 1/ε∞ of exact exchange, and HISS is a double range-separated hybrid. Each site is an O that was chosen at random, apart from its cell's others. \"HSE06, relaxed\" is no single point, but has each structure converged again in HSE06. At each charge DFT relaxed starting structures about the site. Where a first round of those gave a form of the wanted sort, with an even number of electrons, a learned potential proposed more. The lowest form of that sort was taken, which needn't be the lowest in the cell. Where hops were searched, it then settled, step by step, into any lower minimum that it reaches with its charge kept, either over less than 0.2 eV or, if that minimum is no hop away, by a way no higher than its lowest hop. The film wasn't annealed about it. Only the ion F⁻ was searched, between the film's atoms or in the place of an O that it pushes out. The first starts lay within about 3.5 Å of the chosen O, and were followed wherever they relaxed to. A hop moves the defect by over 1.5 Å, or changes which anions are bonded to each other. It keeps its charge all the way, and in r²SCAN has a barrier back of at least 0.15 eV. Ways on which the charge leaves for a band weren't aimed at, and don't count. A move of under 2.5 Å counts only if the ion both loses a metal and gains one. Changing places with an O was hardly searched. A hop may only cross the void that it's in, and leaving that can take several times as much, so the lowest doesn't show how mobile it is. A hop's barrier is r²SCAN's highest saddle over the start, with no zero-point energy or correction for images. Where it has several, those within 0.1 eV of that one were tested too, and some lower ones, as where its prefactor is large. Its rate adds the waiting time over any of them that lengthens the wait by a quarter or more in some method. An untested one may still be the slowest. A rate is along that one way, and counts no time in any minimum but the start. A hop's end may fall further. A single hop may be undone, so these aren't the activation energies of diffusion. A hop is a site's lowest of its sort in r²SCAN, even where the defect would sooner ionise. A site has no value where none of that sort was converged, and may have none where its search suggests a lower one, so those that have one needn't be typical. Nor has it one in a method in which the hop is shallow, with a filled level at its start or a counted saddle over the conduction edge or within 0.3 eV of it. Of a site's hops that end with the same sort of bonds among anions, only the lowest counts, and none does where a lower way was left unjoined. Rates are from harmonic transition-state theory with quantum modes and no thermal expansion, times Skodje and Truhlar's tunnelling factor for a parabolic barrier. A prefactor is one saddle's rate divided by exp(−barrier/kT), so it includes the zero-point energy, which the barrier leaves out. Every method's rate has r²SCAN's prefactor, in which any other mode within 15 cm⁻¹ of zero counts as 15. Two sites that lead to one form and hop count once. The methods share their sites, so they can agree on a difference that is only the sites' scatter. At 14 sites of seven such defects in two compositions, r²SCAN's search was repeated with about twice the starts and paths. Two, of F and Cl in an O's place, found lower starts and hadn't ended. Of the others' 14 lowest barriers, eight stayed within 0.05 eV, and six fell, by 3 to 23%, so a lower hop is often missed. Converged again in cells four times as large, in r²SCAN at the lower cutoff, 13 barriers moved by 0.06 eV (root mean square; 4% of their mean), and one of them by about 20%. Another, which moves 26 atoms, didn't converge there. At the same structures, 94 r²SCAN barriers, none of them O₂'s, differed in VASP by 0.05 eV (root mean square; 4% of their mean), and the oxide ion's by 9%. Against the RPA at the same structures, 131 barriers of F, Cl, N₂ and the oxide ion differed by 8% in r²SCAN, 4% in HSE06, 5% in DD-PBE0 and 14% in HISS (root mean squares, over their mean of 1.3 eV). These defects' prefactors weren't tested, and nor was the harmonic approximation. We know of no measured barrier or rate that is surely this defect's, so these values are unchecked."], "members": [{"member": "In:Ga:Zn = 0:2:1, cooled at 10 K/ps", "note": "Over 16 of 16 sites, with a standard error of about 0.66.", "r²SCAN": 7.2, "HSE06": 7.1, "DD-PBE0": 6.9, "HISS": 6.8, "HSE06, relaxed": 7.1}, {"member": "In:Ga:Zn = 1:2:1, cooled at 10 K/ps", "note": "Over 16 of 16 sites, with a standard error of about 0.64.", "r²SCAN": 5.9, "HSE06": 5.9, "DD-PBE0": 5.7, "HISS": 5.4, "HSE06, relaxed": 5.9}, {"member": "In:Ga:Zn = 2:2:1, cooled at 10 K/ps", "note": "Over 13 of 16 sites, with a standard error of about 1.01.", "r²SCAN": 6.6, "HSE06": 6.6, "DD-PBE0": 6.5, "HISS": 5.9, "HSE06, relaxed": 6.6}, {"member": "In:Ga:Zn = 3:2:1, cooled at 10 K/ps", "note": "Over 14 of 16 sites, with a standard error of about 0.67.", "r²SCAN": 5.9, "HSE06": 5.7, "DD-PBE0": 5.6, "HISS": 5.3, "HSE06, relaxed": 5.7}], "agreement": {"margin": 1.43, "all methods": {"on_each_member's_sign": {"agree": 4, "disagree": 0}, "on_each_pair's_order": {"agree": 0, "disagree": 0, "too_close_to_tell": 6}}, "HSE06 against r²SCAN": {"on_each_member's_sign": {"agree": 4, "disagree": 0}, "on_each_pair's_order": {"agree": 0, "disagree": 0, "too_close_to_tell": 6}, "mean_difference": -0.075, "mean_absolute_difference_as_percent_of_the_mean_size": 1.2, "mean_absolute_difference_in_changes_between_members_as_percent_of_their_mean_size": null}, "DD-PBE0 against r²SCAN": {"on_each_member's_sign": {"agree": 4, "disagree": 0}, "on_each_pair's_order": {"agree": 0, "disagree": 0, "too_close_to_tell": 6}, "mean_difference": -0.225, "mean_absolute_difference_as_percent_of_the_mean_size": 3.5, "mean_absolute_difference_in_changes_between_members_as_percent_of_their_mean_size": null}, "HISS against r²SCAN": {"on_each_member's_sign": {"agree": 4, "disagree": 0}, "on_each_pair's_order": {"agree": 0, "disagree": 0, "too_close_to_tell": 6}, "mean_difference": -0.55, "mean_absolute_difference_as_percent_of_the_mean_size": 8.6, "mean_absolute_difference_in_changes_between_members_as_percent_of_their_mean_size": null}, "HSE06, relaxed against r²SCAN": {"on_each_member's_sign": {"agree": 4, "disagree": 0}, "on_each_pair's_order": {"agree": 0, "disagree": 0, "too_close_to_tell": 6}, "mean_difference": -0.075, "mean_absolute_difference_as_percent_of_the_mean_size": 1.2, "mean_absolute_difference_in_changes_between_members_as_percent_of_their_mean_size": null}}}, {"quantity": "the mean over sites of the formation energy at charge −1, in eV", "methods_and_checks": ["Plane-wave PAW DFT in our DFT code, in periodic amorphous cells of about 72 metal atoms that a learned potential quenched and r²SCAN relaxed. r²SCAN found the structures, and the hybrids are single points there. DD-PBE0 has 1/ε∞ of exact exchange, and HISS is a double range-separated hybrid. Each site is an O that was chosen at random, apart from its cell's others. \"HSE06, relaxed\" is no single point, but has each structure converged again in HSE06. At each charge DFT relaxed starting structures about the site. Where a first round of those gave a form of the wanted sort, with an even number of electrons, a learned potential proposed more. The lowest form of that sort was taken, which needn't be the lowest in the cell. Where hops were searched, it then settled, step by step, into any lower minimum that it reaches with its charge kept, either over less than 0.2 eV or, if that minimum is no hop away, by a way no higher than its lowest hop. The film wasn't annealed about it. Only the ion F⁻ was searched, between the film's atoms or in the place of an O that it pushes out. The first starts lay within about 3.5 Å of the chosen O, and were followed wherever they relaxed to. A formation energy has the Fermi level at the same method's conduction edge, counts F from ½F₂ at rest, and has Kumagai and Oba's correction for a charge's images. A site that has no such form, as one that traps nothing, has no value. Two sites that lead to one form count once. The methods share their sites, so they can agree on a difference that is only the sites' scatter. At 30 sites of ten such defects in three compositions, r²SCAN's search was repeated with up to twice the starts and other random shakes. Of their 55 forms, 51 kept their energy within 0.05 eV. The other four differed by 0.3 to 0.5 eV (20 to 35% of r²SCAN's mean gap), two each way, so a search can miss a lower form. In cells four times as large, relaxed again in r²SCAN at the lower cutoff and with no new search, 55 formation energies moved by 0.13 eV, and 39 levels by 0.12 (root mean squares; both about 9% of that gap). Those of charged added O, of two holes and of two trapped electrons moved by up to 0.5. At the same structures, 16 r²SCAN levels differed in VASP by 0.04 eV, and 47 formation energies by 0.08 (root mean squares; 3 and 6% of that gap). No energy or level of this defect in an amorphous film was compared with a measurement, so those and their trends with composition are unchecked. In crystals, the enthalpies of making ZnF₂ and GaF₃ from their metals' oxides and F₂, with O₂ given off, were compared with measured ones, at 298 K and with r²SCAN's harmonic modes. HSE06's were 2.5% off (0.05 eV for each F; a root mean square), within our bar of 0.2 eV, r²SCAN's and DD-PBE0's 3%, and HISS's 6%. HSE06's gap of amorphous InGaZnO₄ is 21% under measured ones, and DD-PBE0's and HISS's are 8 to 9% over."], "members": [{"member": "In:Ga:Zn = 0:2:1, cooled at 10 K/ps", "note": "Over 16 of 16 sites, with a standard error of about 0.08. Hops were searched at 16 sites, which lets a form settle lower.", "r²SCAN": -3.55, "HSE06": -3.59, "DD-PBE0": -4.22, "HISS": -4.18, "HSE06, relaxed": -3.61}, {"member": "In:Ga:Zn = 1:2:1, cooled at 10 K/ps", "note": "Over 16 of 16 sites, with a standard error of about 0.06. Hops were searched at 15 sites, which lets a form settle lower.", "r²SCAN": -3.27, "HSE06": -3.24, "DD-PBE0": -3.75, "HISS": -3.88, "HSE06, relaxed": -3.27}, {"member": "In:Ga:Zn = 2:2:1, cooled at 10 K/ps", "note": "Over 15 of 16 sites, with a standard error of about 0.09. Hops were searched at 16 sites, which lets a form settle lower.", "r²SCAN": -3.29, "HSE06": -3.24, "DD-PBE0": -3.7, "HISS": -3.9, "HSE06, relaxed": -3.28}, {"member": "In:Ga:Zn = 3:2:1, cooled at 10 K/ps", "note": "Over 15 of 16 sites, with a standard error of about 0.08. Hops were searched at 16 sites, which lets a form settle lower.", "r²SCAN": -3.02, "HSE06": -2.98, "DD-PBE0": -3.39, "HISS": -3.68, "HSE06, relaxed": -3.02}], "agreement": {"margin": 0.12, "all methods": {"on_each_member's_sign": {"agree": 4, "disagree": 0}, "on_each_pair's_order": {"agree": 5, "disagree": 0, "too_close_to_tell": 1}}, "HSE06 against r²SCAN": {"on_each_member's_sign": {"agree": 4, "disagree": 0}, "on_each_pair's_order": {"agree": 5, "disagree": 0, "too_close_to_tell": 1}, "mean_difference": 0.02, "mean_absolute_difference_as_percent_of_the_mean_size": 1.2, "mean_absolute_difference_in_changes_between_members_as_percent_of_their_mean_size": 17.4}, "DD-PBE0 against r²SCAN": {"on_each_member's_sign": {"agree": 4, "disagree": 0}, "on_each_pair's_order": {"agree": 5, "disagree": 0, "too_close_to_tell": 1}, "mean_difference": -0.483, "mean_absolute_difference_as_percent_of_the_mean_size": 14.7, "mean_absolute_difference_in_changes_between_members_as_percent_of_their_mean_size": 60.2}, "HISS against r²SCAN": {"on_each_member's_sign": {"agree": 4, "disagree": 0}, "on_each_pair's_order": {"agree": 5, "disagree": 0, "too_close_to_tell": 1}, "mean_difference": -0.627, "mean_absolute_difference_as_percent_of_the_mean_size": 19.1, "mean_absolute_difference_in_changes_between_members_as_percent_of_their_mean_size": 10.6}, "HSE06, relaxed against r²SCAN": {"on_each_member's_sign": {"agree": 4, "disagree": 0}, "on_each_pair's_order": {"agree": 5, "disagree": 0, "too_close_to_tell": 1}, "mean_difference": -0.0125, "mean_absolute_difference_as_percent_of_the_mean_size": 0.5, "mean_absolute_difference_in_changes_between_members_as_percent_of_their_mean_size": 13.0}}}]}